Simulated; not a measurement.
{"formula": "MnNi6Ge", "space_group": "P4/mmm", "property": "surface energy and work function", "of": {"face": "(1 0 0)", "terminations": ["NiGe, with 2 Ni at 1.25 Å beneath it as cut", "2 Ni, with MnNi at 1.26 Å beneath it as cut"]}, "method": {"name": "r²SCAN on a slab", "program": "dft", "known_error": "In our r²SCAN tests on four faces of Fe and Ni, work functions were 0.25 to 1.0 eV too low, and Fe's mean surface energy matched measurement; other magnets' are untested."}, "notes": ["The slab was started in the crystal's magnetic order, and no other was tried at the face.", "The surface stress is rough: in our test on one face of a metal, it went from 0.8 to 1.9 N/m with the mesh and the thickness.", "The moments are sizes, for each element's outermost atoms, however deep those lie. Each is within a sphere whose radius is about 0.4 of its atom's shortest bond, so a change in that bond at the face changes the value by that alone.", "The cut breaks 33.8 Ni–Ni (2.50 to 2.51 Å), 28.1 Ni–Ge (2.50 Å) and 5.6 Mn–Ni (2.50 Å) bonds per nm², for the two new faces together.", "The slab's two sides differ, so its energy and stress are their means, and any pair of numbers is in the order of the terminations.", "The slab is bare and stoichiometric. A learned potential (PET-OMat) chose its cut and starting positions, from which r²SCAN relaxed it, with its middle held. A reconstruction may have been missed, and no other thickness was tried.", "The remaining notes are on the crystal's structure and ground state.", "r²SCAN can give a metal moments that are too large, or that the real one lacks, and can choose the wrong order."], "structure": {"cell": {"a": 5.009, "c": 3.548}, "sites": [["Mn", "1a", 0, 0, 0], ["Ni", "2f", 0, 0.5, 0], ["Ni", "4k", 0.2505, 0.2505, 0.5], ["Ge", "1c", 0.5, 0.5, 0]], "relaxed_in": "r²SCAN", "starting_structure": "a calculated one from the Alexandria database", "slab": {"atoms": 24, "thickness_A": 15.0, "surface_cell": {"a": 3.55, "b": 5.01, "gamma": 90.0}}}, "values": {"mean_surface_energy_J_per_m2": 2.14, "work_function_eV": [4.41, 4.31], "mean_tensile_surface_stress_averaged_over_directions_N_per_m": 1.9, "outer_atoms_move_out_from_slab_middle_A": [{"Ni": -0.03, "Ge": -0.1}, {"Ni": -0.1}], "moment_within_spheres_of_topmost_atoms_μB": [{"Ni": 0.73, "Mn": 3.57}, {"Ni": 0.88, "Mn": 3.55}], "their_moment_within_spheres_in_the_crystal_μB": [{"Ni": 0.52, "Mn": 3.55}, {"Ni": 0.55, "Mn": 3.55}]}, "ground_state": {"method": "r²SCAN", "program": "dft", "energy_above_hull_meV_per_atom": 18, "magnetic_order": "ferromagnetic"}, "notes_on_the_results": {"notes": ["Another cut of this face gives 2.09 J/m²."]}, "run_times": {"this_property": ["The learned potential PET-OMat, first guess at the structure, which DFT may not use (8 atoms): 9 s on 4 vCPUs (Intel Xeon).", "The learned potential PET-OMat, screening and relaxations of candidate slabs, 3 runs (at most 96 atoms): from 23 s (1 face) to 98 s (13 faces) on 16 vCPUs (Intel Xeon), summing to 2.7 min.", "r²SCAN relaxation in a fixed cell, 4 runs (spin-polarised, cell with vacuum): from 1.8 min (24 atoms, 88 k-points, 4 steps) to 2.9 min (48 atoms, 48 k-points, 5 steps) on 16 vCPUs (Intel Xeon), summing to 9.7 min.", "r²SCAN single point, 8 runs (spin-polarised): from 26 s (8 atoms, 2,288 k-points) to 4.7 min (48 atoms, 77 k-points, cell with vacuum) on 16 vCPUs, summing to 14 min.", "Together these used 7.1 vCPU-hours.", "These runs were for 4 cuts of its faces together."]}}